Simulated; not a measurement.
{"formula": "Pb3TcO6", "space_group": "Cmc2_1", "property": "altermagnetism and spin splitting", "method": {"name": "r²SCAN+rVV10", "program": "dft", "known_error": "Its classing of a given order agreed with a second analysis for all 137 antiferromagnets in our tests, so it is as sure as the calculated order and structure."}, "notes": ["These values belong to the calculated collinear order, which may well not be the real one, and another order would have others.", "The values leave out spin–orbit coupling.", "The remaining notes are on the crystal's structure and ground state.", "Without a U, the gap in r²SCAN+rVV10 of a compound with moments on an open d shell can be several times too narrow.", "r²SCAN+rVV10 can choose the wrong magnetic order, or give one to a crystal that really has none."], "caution": "The crystal's structure or ground state is in some doubt; see the notes after the results.", "values": {"is_altermagnet": false, "largest_spin_moment_within_a_sphere_μB": 0.4, "best_other_order_less_best_altermagnet_meV_per_magnetic_atom": -3.6}, "structure": {"cell": {"a": 9.265, "b": 12.756, "c": 5.995}, "sites": [["Pb", "4a", 0, 0.0962, 0], ["Pb", "8b", 0.2022, 0.4124, 0.0217], ["Tc", "4a", 0, 0.2932, 0.544], ["O", "4a", 0, 0.2621, 0.2602], ["O", "4a", 0, 0.4326, 0.5569], ["O", "8b", 0.1503, 0.2349, 0.679], ["O", "8b", 0.1617, 0.0108, 0.2556]], "relaxed_in": "r²SCAN+rVV10", "starting_structure": "a calculated one from the Open Quantum Materials Database"}, "ground_state": {"method": "r²SCAN+rVV10", "program": "dft", "energy_above_hull_meV_per_atom": 58, "magnetic_order": "antiferromagnetic"}, "notes_on_the_results": {"notes": ["In the calculated order, spins are parallel out to 5.99 Å, and opposed in all of the Tc–Tc pairs at 6.07 Å and in all at 7.88 Å. The real crystal's pattern can be another.", "It isn't an altermagnet, since a translation takes one spin's atoms to the other's, which makes the two spins' bands the same at every k-point. Of the orders that were searched, the best altermagnet lies 3.6 meV per Tc higher. That compares the best order of each sort on the structure and k-points of the search's rougher runs, and so leaves out what each gains by relaxing.", "The remaining notes are on the crystal's structure and ground state.", "The ground state's band edges weren't searched for again with spin–orbit coupling, so its gap with that may be too wide."]}}